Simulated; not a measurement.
{"formula": "CsK2InCl6", "space_group": "R3", "property": "relaxed structure and formation energy", "method": {"name": "r²SCAN+rVV10", "program": "dft"}, "notes": ["A learned potential took the relaxation's first steps, and DFT finished it. No distortion of lower symmetry was looked for, except any that an order of spins or orbitals brings, so the crystal may be unstable against one.", "The hull is built from a list of measured and predicted phases of these elements, in the same method. Most of those were relaxed by a learned potential and then loosely by DFT, which in a few left the potential's cell as it was.", "A label such as K1 counts that element's sites, in the structure's order.", "The formation energy is relative to bcc Cs, bcc K, fcc In and Cl₂ molecules.", "The gap of a halide in r²SCAN+rVV10 is typically 25 to 35% too narrow, by our tests."], "structure": {"cell": {"a": 7.666, "c": 19.747}, "sites": [["Cs", "3a", 0, 0, 0], ["K", "3a", 0, 0, 0.2011], ["K", "3a", 0, 0, 0.7208], ["In", "3a", 0, 0, 0.5167], ["Cl", "9b", 0.0656, 0.3827, 0.1129], ["Cl", "9b", 0.0823, 0.6867, 0.2626]], "relaxed_in": "r²SCAN+rVV10", "before_relaxation": {"source": "a calculated one from the Alexandria database", "space_group": "R3", "cell": {"a": 7.799, "c": 20.419}, "sites": [["Cs", "3a", 0, 0, 0], ["K", "3a", 0, 0, 0.2045], ["K", "3a", 0, 0, 0.7196], ["In", "3a", 0, 0, 0.5161], ["Cl", "9b", 0.0671, 0.3821, 0.1144], ["Cl", "9b", 0.0793, 0.6785, 0.2608]]}}, "values": {"formation_energy_eV_per_atom": -1.97, "energy_above_hull_meV_per_atom": 67, "cohesive_energy_eV_per_atom": 3.28, "band_gap_eV": 4.43, "gap_is_direct": false, "least_direct_gap_eV": 4.58, "density_g_per_cm3": 2.67, "volume_Å3_per_atom": 33.5, "magnetic_order": "none", "dimensions_of_bonding": 3, "is_polar": true, "nearest_neighbours_Å": {"In–Cl": 2.53, "K–Cl": 3.03, "Cs–Cl": 3.29}, "neighbours": {"Cs": "6 Cl (3 at 3.29 and 3 at 3.51 Å) [CsCl₆ octahedron, angles 84 to 103°]", "K1": "6 Cl (3 at 3.03 and 3 at 3.23 Å)", "K2": "6 Cl (3 at 3.11 and 3 at 3.18 Å)", "In": "6 Cl (3 at 2.53 and 3 at 2.54 Å) [InCl₆ octahedron, angles 86 to 94°]", "Cl1": "1 In at 2.53 Å, 2 K at 3.11 and 3.23 Å and 1 Cs at 3.51 Å", "Cl2": "1 In at 2.54 Å, 2 K at 3.03 and 3.18 Å and 1 Cs at 3.29 Å"}, "shortest_distances_of_other_pairs_Å": {"Cs–K": 3.97}, "lowest_mixture_of_other_formulas": [{"formula": "K3InCl6", "space_group": "P2_1/c", "share_of_atoms": 0.5, "formation_energy_eV_per_atom": -2.017, "structure_is_from": "the Materials Project"}, {"formula": "Cs2KInCl6", "space_group": "Fm-3m", "share_of_atoms": 0.5, "formation_energy_eV_per_atom": -2.057, "structure_is_from": "the Materials Project"}], "energy_above_that_mixture_meV_per_atom": 67}, "notes_on_the_results": {"notes": ["Another structure of this formula, one from the Materials Project in space group Fm-3m, lies 108 meV per atom above the crystal.", "No moments survive from a start with parallel spins.", "The band gap is indirect, from the zone-boundary point k = (0.5, 0, 0.5) to Γ. The least direct gap lies at Γ. Here k is in the reciprocal axes of the conventional cell."], "on_the_method": {"known_error": "On compounds with a large volume per atom in our tests, it missed measured formation enthalpies by 0.06 eV per atom and volumes by 1.7% on average. Its competing phases and elements may have used any of our builds. Put on one zero, their energies agreed within 0.13 meV per atom in nine of ten, but about one magnetic run in fifty ended in another state."}}, "run_times": {"relaxation_and_ground_state": ["The learned potential PET-MAD, first guess at the structure, which DFT may not use (10 atoms): 13 s on 4 vCPUs (Intel Xeon).", "r²SCAN+rVV10 single point, 2 runs (10 atoms): 7 s (3×3×3 k-mesh, spin-polarised) and 27 s (5×5×5 k-mesh) on 4 vCPUs.", "r²SCAN+rVV10 relaxation (10 atoms, 3×3×3 k-mesh, 5 steps): 21 s on 4 vCPUs (Intel Xeon).", "r²SCAN+rVV10 single point with band energies (10 atoms, 3×3×3 k-mesh, bands at 51 k-points): 12 s on 16 vCPUs (Intel Xeon).", "r²SCAN+rVV10 single point with band energies (10 atoms, 3×3×3 k-mesh, bands at 29 k-points): 23 s on 4 vCPUs (Intel Xeon).", "Together these used 9.3 vCPU-minutes."]}}